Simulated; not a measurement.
{"formula": "Sc2PdPt9", "space_group": "P4/mmm", "property": "optical response and colour of a metal", "method": {"name": "r²SCAN", "program": "dft", "known_error": "In our tests on 21 metals, its reflectance near 633 nm missed the measured one by 4 percentage points in the median, but by 19 to 28 in copper, TiN and AuAl₂, and in an earlier test by 38 in VN."}, "notes": ["The spectrum is that of independent particles, without local fields or spin–orbit coupling. The free electrons' damping isn't calculated, but taken as 0.1 eV. The transitions between bands are smeared by 0.1 eV, and their lifetimes, which would smooth peaks and dips, are left out.", "A reflectance is a flat surface's at normal incidence, and the colour is that of its mirror reflection in daylight. They and ε are means over polarisations. The film is free-standing and has that mean ε, and the sunlight is AM1.5G. The sphere is far smaller than the wavelength, and a value for a range is a mean over photon energy. The dip is the lowest clear local minimum from 390 to 750 nm, and its place is only rough.", "The lowest plasmon is taken as the first energy at which ε₁ rises through zero with an ε₂ under 2, or under 5 if that zero is sharp."], "structure": {"cell": {"a": 3.959, "c": 11.923}, "sites": [["Sc", "2g", 0, 0, 0.3312], ["Pd", "1a", 0, 0, 0], ["Pt", "1c", 0.5, 0.5, 0], ["Pt", "2e", 0, 0.5, 0.5], ["Pt", "2h", 0.5, 0.5, 0.3334], ["Pt", "4i", 0, 0.5, 0.1668]], "relaxed_in": "r²SCAN", "starting_structure": "a calculated one from the Alexandria database"}, "values": {"unscreened_plasma_energy_of_free_electrons_eV": 4.4, "least_unscreened_plasma_energy_over_polarisations_eV": 3.42, "polarisation_of_plasmon_and_onset": "across c", "lowest_plasmon_eV": null, "interband_onset_eV": null, "reflectance_percent": {"450 nm": 58, "550 nm": 61, "633 nm": 57, "650 nm": 58}, "permittivity_at_633_nm": {"ε1": 0.05, "ε2": 25}, "dip_in_reflectance": {"wavelength_nm": 630, "reflectance_percent": 57}, "interband_ε2": {"0.5 eV": 97, "0.75 eV": 65, "1 eV": 43, "1.25 eV": 36, "1.5 eV": 31, "2 eV": 25, "3 eV": 17, "5 eV": 8.2}, "colour_CIELAB": {"L*": 82, "a*": -4, "b*": 1, "C*": 5}, "sunlight_absorbed_by_an_opaque_piece_percent": 34, "daylight_through_a_10_nm_film_percent": 15, "width_of_hyperbolic_range_eV": 0.0, "absorption_of_a_small_sphere_in_water_um2_per_um3": {"400 to 700 nm": 12, "700 to 1350 nm": 4.2}, "mean_interband_ε2_from_800_to_2500_nm": 51}, "ground_state": {"method": "r²SCAN", "program": "dft", "energy_above_hull_meV_per_atom": 6, "magnetic_order": "none"}, "notes_on_the_results": {"notes": ["The free electrons' plasma energy is 4.40 eV (4.8 across c and 3.4 along c). The plasmon is given for light polarised across c, where the crystal conducts best. That polarisation's ε₁ first rises through zero at 8.58 eV, but with an ε₂ of 3.4 that is too damped to count as a plasmon. With such a loss a zero counts only if its width is under a fifth of its energy, and this one's width is 6.34 eV. That polarisation has no plasmon up to 24 eV.", "For light polarised across c, the ε₂ of the transitions between bands is already over 1 at 0.3 eV, the lowest energy that is looked at, so no onset is given.", "At 633 nm, by axis, ε is −1.5 + 22i across c and 3.2 + 31i along c. Depending on the polarisation, it reflects 56% across c and 59% along c, a contrast of 3 points.", "The absorption of a small sphere of it in water has no strong, clear peak between 0.5 and 5 eV, but rises to 61 μm² per μm³ by 5 eV. The sphere's plasmon needs ε₁ near −3.5 and a small ε₂.", "From 0.58 eV to 0.98 eV, ε₁ is negative for one polarisation and positive for another, and that is the widest of several such stretches. But to count as hyperbolic it has to be larger in size than ε₂ in both, and no such range is 0.05 eV wide. Within that stretch it comes nearest at 0.82 eV, where ε is −58 + 56i across c and 4.6 + 68i along c."]}, "run_times": {"this_property": ["r²SCAN single point with independent-particle optics (12 atoms, 324 k-points, 162-point k-mesh for the optics, 220 bands, k·p interpolation between the k-points): 3.5 min on 4 vCPUs (AMD EPYC)."]}}